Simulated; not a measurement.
{"formula": "Na2MgTe2", "space_group": "Ibam", "property": "electric field gradients and quadrupole couplings", "method": {"name": "r²SCAN+rVV10", "program": "dft", "known_error": "In our tests on 74 crystals, 83 quadrupole couplings of various elements lay typically 10% from the measured ones, and within 25% four times in five, though small ones can be far off."}, "notes": ["The gradients are for atoms at rest. Vzz is the tensor's principal value of largest size. A coupling is the size of eQVzz/h, for the isotope's tabulated quadrupole moment Q (Stone, IAEA, INDC(NDS)-0833, 2021).", "Spin–orbit coupling is left out, which can move the gradients at and beside Te. In our tests it moved some heavy elements' by next to nothing, and Bi's in Bi₂Se₃ by over half.", "The remaining notes are on the crystal's structure and ground state.", "The gap in r²SCAN+rVV10 is typically 20 to 30% too narrow, by our tests.", "With spin–orbit coupling a gap in r²SCAN+rVV10 is usually too narrow, so it needn't be nearer the real one than the gap without."], "caution": "Some of these results are doubtful; see the notes after them.", "values": {"sites": {"Na": {"Vzz_1e21_V_per_m2": -0.68, "asymmetry": 0.42, "Vzz_axis": "towards a neighbouring Te", "isotope": "23Na", "quadrupole_coupling_size_MHz": 1.7, "highest_NQR_line_MHz": 0.876}, "Mg": {"Vzz_1e21_V_per_m2": 0.5, "asymmetry": 0.35, "isotope": "25Mg", "quadrupole_coupling_size_MHz": 2.4, "highest_NQR_line_MHz": 0.705}, "Te": {"Vzz_1e21_V_per_m2": -9.79, "asymmetry": 0.89}}}, "structure": {"cell": {"a": 7.452, "b": 12.379, "c": 6.63}, "sites": [["Na", "8j", 0.1456, 0.3646, 0], ["Mg", "4a", 0, 0, 0.25], ["Te", "8j", 0.227, 0.1186, 0]], "relaxed_in": "r²SCAN+rVV10", "starting_structure": "a calculated one, made by putting other elements into a structure from the Materials Project or the Crystallography Open Database and relaxing it with the learned potential PET-OMat"}, "ground_state": {"method": "r²SCAN+rVV10", "program": "dft", "energy_above_hull_meV_per_atom": 15, "magnetic_order": "none"}, "notes_on_the_results": {"notes": ["Where the asymmetry is near 1, Vzz's sign and axis say little."]}, "run_times": {"this_property": ["r²SCAN+rVV10 single point with electric field gradients (10 atoms, 135 k-points): 19 s on 4 vCPUs (Intel Xeon)."]}}